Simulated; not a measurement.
{"formula": "YAlO3", "space_group": "P6_3/mmc", "property": "relaxed structure and ground state", "method": {"name": "PBEsol", "program": "VASP 6.6.1", "in_general": "The crystal is relaxed with density functional theory in VASP, a plane-wave PAW code, using PBEsol, a GGA functional, with spin. DFT starts from a learned potential's guess (PET-MAD or PET-OMat) where that lies near the starting structure, and from the starting structure too where the guess goes far. A few collinear magnetic orders are tried wherever a moment survives, and the relaxation keeps the starting symmetry unless such an order lowers it. All this is at 0 K, for perfectly ordered crystals, without zero-point energy, spin–orbit coupling, a Hubbard U or long-range dispersion forces. VASP gives the energies, forces and stresses, and our own optimiser moves the atoms and the cell, with the stress corrected for the finite cutoff.", "caveats": ["This hexagonal YAlO₃ follows an early report. A later study finds that compound to hold carbonate."]}, "values": {"volume_Å3_per_atom": 11.68, "density_g_per_cm3": 4.66, "formation_energy_eV_per_atom": -3.325, "band_gap_eV": 3.61, "least_direct_gap_eV": 3.94, "magnetic_order": "none"}, "structure": {"cell": {"a": 3.446, "c": 11.352}, "sites": [["Y", "2a", 0, 0, 0], ["Al", "2c", "1/3", "2/3", 0.25], ["O", "2b", 0, 0, 0.25], ["O", "4f", "1/3", "2/3", 0.0908]], "relaxed_in": "PBEsol", "starting_structure": "a calculated one from the Materials Project", "before_relaxation": {"space_group": "P6_3/mmc", "cell": {"a": 3.489, "c": 11.484}, "sites": [["Y", "2a", 0, 0, 0], ["Al", "2c", "1/3", "2/3", 0.25], ["O", "2b", 0, 0, 0.25], ["O", "4f", "1/3", "2/3", 0.0917]]}}, "notes_on_the_results": {"notes": ["Relaxed YAlO₃: space group P6_3/mmc, 10 atoms in the primitive cell, 11.68 Å³ per atom, 4.66 g/cm³", "Neighbours: Y has 8 O (6 at 2.24 and 2 at 2.84 Å). Al has 5 O (2 at 1.81 and 3 at 1.99 Å) [AlO₅ trigonal bipyramid]. O1 has 3 Al at 1.99 Å and 2 Y at 2.84 Å. O2 has 1 Al at 1.81 Å and 3 Y at 2.24 Å. The shortest Y–Y distance is 3.45 Å, Al–Al 3.45 Å and Y–Al 3.47 Å.", "Formation energy: −3.325 eV per atom, from hcp Y (space group P6_3/mmc), fcc Al (space group Fm-3m) and O₂ molecules.", "Magnetism: no moments survive from a start with parallel spins.", "Band gap (PBEsol): 3.61 eV, indirect, from K to Γ. The least direct gap is 3.94 eV, at Γ."]}, "run_times": {"this_calculation": ["The learned potential PET-MAD, first guess at the structure, which DFT may not use (10 atoms): 9 s on 4 vCPUs (Intel Xeon).", "VASP, PBEsol single point, 2 runs (10 atoms): 24 s (54 k-points, spin-polarised, light settings) and 26 s (243 k-points) on 16 vCPUs (AMD EPYC).", "The learned potential PET-OMat, finite-difference Hessian to precondition DFT's relaxation (10 atoms): 8 s on 4 vCPUs (Intel Xeon).", "VASP, PBEsol relaxation (10 atoms, 54 k-points, 3 steps): 51 s on 16 vCPUs (AMD EPYC).", "VASP, PBEsol single point with band energies (10 atoms, 98 k-points, bands at 64 k-points): 28 s on 16 vCPUs (Intel Xeon).", "Together these used 36 vCPU-minutes."]}}